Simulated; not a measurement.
{"film": "amorphous In–Ga–Zn oxide (In:Ga:Zn = 2:1:3)", "defect": "an added O₂ molecule", "series": "O₂ molecules in amorphous In–Ga–Zn oxide (In:Ga:Zn = 2:1:3), from site to site", "method": "Plane-wave PAW DFT in our DFT code, at the one k-point (¼, ¼, ¼) and at the film's own fixed lattice. r²SCAN found the structures, with the middle of a smooth cutoff at 330 eV in the searches and then at 540 eV. HSE06, DD-PBE0 and HISS are single points at those structures, at 510 eV. DD-PBE0 has 1/ε∞ = 0.26 of exact exchange, by the film's calculated ε∞, and HISS is a double range-separated hybrid. An even number of electrons was relaxed without spin, and then tested for a lower magnetic state in r²SCAN, but not in the hybrids. \"HSE06, relaxed\" is no single point, but has each structure converged again in HSE06. At each charge DFT relaxed starting structures about the site. Where a first round of those gave a form of the wanted sort, with an even number of electrons, a learned potential proposed more. The lowest form of that sort was taken, which needn't be the lowest in the cell. Where hops were searched, it then settled, step by step, into any lower minimum that it reaches with its charge kept, either over less than 0.2 eV or, if that minimum is no hop away, by a way no higher than its lowest hop. The film wasn't annealed about it. The two added O stay bonded: as a molecule at 0, a superoxide at −1 and a peroxide at −2. Unlike other even forms, the molecule was relaxed with spin, as a triplet, and has to keep at least 1.4 of its spin of 2 on its own atoms. Two separate added O may lie lower, and so may the charge −4, as two oxide ions. The first starts lay within about 3.5 Å of the chosen O, and were followed wherever they relaxed to. No dispersion correction was added, which would lower a molecule's energy in the film. Its turning and rattling are treated as harmonic vibrations, which is crude in a wide void. A formation energy has the Fermi level at the same method's conduction edge, counts O from ½O₂ at rest, and has Kumagai and Oba's correction for a charge's images. A level (q/q′) is the Fermi level at which those charges' lowest forms tie. Unless they say otherwise, levels are counted from the same method's conduction edge in the perfect cell, with its atoms at rest, so a positive one is in the band. The valence edge is that cell's highest filled level, and a level under it means that the holes would rather be in the band. Two charges' forms may lie at different places, and what is calculated from both then includes the energy of that move. The edges are from a 2×2×2 mesh through Γ. Electrons that spread over more than a quarter of the atoms are the band's, and give no value. Atoms' charges and spins, lengths and harmonic wavenumbers are r²SCAN's, the last with all but the defect's own atoms held. A free energy adds the ideal gases, those atoms' modes and an O₂'s spin states, less the chosen O's three modes for each O of the film that those atoms include or replace, and no other change in the film's vibrations or edges. To see whether the glass itself had relaxed, each of r²SCAN's forms was undone and relaxed, which can miss a gain. A form one hop away wasn't, and may include one. It's the end of a hop that was recorded, and others may end lower. In, Ga and Zn count as bonded to O, F or N within 2.65, 2.35 and 2.5 Å, and to Cl within 0.35 more. Two anions are bonded within 2.1 Å, or 2.3 with Cl. A metal's count of O leaves out an added O₂. Its bond to O is broken or made if it passes that length by 0.15 Å on both sides. Coordinates are in Å from the middle of the defect's anions, or from the O that has most of a lone hole, as are a form's distances to the chosen site and to other forms. The film's change leaves out any atom that is added or taken out, with its bonds.", "film's_making": "The film is modelled by 7 cubic, periodic and stoichiometric cells of 162 atoms, with no surface and no hydrogen of their own. A learned potential cooled each from a melt, at 10 K/ps from 1,900 to 700 K, at no pressure. 3 more of this film's cells were dropped for beginning to crystallise. r²SCAN relaxed the cells to zero pressure, though a cube keeps a shear stress of about 1 GPa, and aged them: it put a vacancy (neutral, and +2) or a proton at each O, or a hydride beside each metal atom, relaxed, undid that and relaxed again, and kept any form that was over 0.04 eV lower with no O–O or metal–metal bond. A wider search can still find lower ones. A sputtered or ALD film isn't made so, and its structure may differ.", "known_errors": "At 30 sites of ten such defects in three compositions, r²SCAN's search was repeated with up to twice the starts and other random shakes. Of their 55 forms, 51 kept their energy within 0.05 eV. The other four differed by 0.3 to 0.5 eV (20 to 35% of r²SCAN's mean gap), two each way, so a search can miss a lower form. In cells four times as large, relaxed again in r²SCAN at the lower cutoff and with no new search, 55 formation energies moved by 0.13 eV, and 39 levels by 0.12 (root mean squares; both about 9% of that gap). Those of charged added O, of two holes and of two trapped electrons moved by up to 0.5. At the same structures, 16 r²SCAN levels differed in VASP by 0.04 eV, and 47 formation energies by 0.08 (root mean squares; 3 and 6% of that gap). From each method's conduction edge, 27 two-electron levels of added O, and of N, F or Cl in an O's place, lay on average 0.60 eV higher in r²SCAN than in the RPA with G₀W₀'s edge, and 0.42 higher in HSE06 (20 and 14% of G₀W₀'s gap). DD-PBE0's and HISS's differed from the RPA's by 2 and 4% of it (root mean squares).", "lab_check": "No energy or level of this defect in an amorphous film was compared with a measurement, so those and their trends with composition are unchecked. We found no sound measured energy of a peroxide of In, Ga or Zn. In crystals, the enthalpies of making Li₂O₂, SrO₂ and BaO₂ from their metals' oxides and O₂ were compared with measured ones, at 298 K and with r²SCAN's harmonic modes. HSE06's were too high by 0.29 eV for each added O (a root mean square; 49% of their size), which misses our bar of 0.2 eV, DD-PBE0's by 49%, HISS's by 41% and r²SCAN's by 27%. HSE06's changes between metals were off by 17% of the measured changes, within our bar of 50%. HSE06's gap of amorphous InGaZnO₄ is 21% under measured ones, and DD-PBE0's and HISS's are 8 to 9% over.", "cell": {"atoms": "In24 Ga12 Zn36 O90", "side_Å": 12.56, "film's_density_g/cm³": 6.06}, "site": "cell 1, site 151, an O that was chosen beside its cell's widest void", "cell's_gap_eV": {"r²SCAN": 0.93, "HSE06": 2.02, "DD-PBE0": 2.81, "HISS": 2.91, "HSE06, relaxed": 2.08}, "calculated_static_permittivity_in_the_correction": 14.4, "charges": [{"charge": "0", "starting_structures": "28, of which 11 shared their charge with a band, or had another spin on the molecule", "it_is": "a triplet O₂ molecule", "bonds": ["O–O at 1.232 Å"], "its_anions": [{"atom": "O", "its_metals_(and_how_many_O_each_has)": "Zn at 2.39 Å (4 O)", "Bader_charge_e": -0.07, "spin": 0.88}, {"atom": "O", "its_metals_(and_how_many_O_each_has)": "Zn at 2.20 Å (4 O), Zn at 2.35 Å (4 O)", "Bader_charge_e": -0.19, "spin": 0.74}], "from_the_chosen_site_Å": 2.11, "film's_change": {"furthest_move": "O by 0.51 Å", "move_over_0.5_Å": "1 O", "bonds_broken": "1 In–O and 1 Ga–O", "bonds_made": "1 In–O, 1 Ga–O and 1 Zn–O"}, "its_own_atoms'_wavenumbers_cm⁻¹": [1381, 338, 279, 193, 180, 119], "formation_energy_eV": {"r²SCAN": 0.92, "HSE06": 1.57, "DD-PBE0": 1.56, "HISS": 1.56, "HSE06, relaxed": 1.51}, "to_add_for_a_free_energy_eV": {"against": "0.2 bar of O₂", "100 °C": 0.68, "250 °C": 0.93}}, {"charge": "−1", "starting_structures": "14, of which 2 shared their charge with a band, or had another spin on the molecule", "it_is": "a superoxide ion", "bonds": ["O–O at 1.325 Å"], "its_anions": [{"atom": "O", "its_metals_(and_how_many_O_each_has)": "Zn at 2.14 Å (4 O), Zn at 2.15 Å (4 O)", "Bader_charge_e": -0.39, "spin": 0.45}, {"atom": "O", "its_metals_(and_how_many_O_each_has)": "Zn at 2.05 Å (4 O), Zn at 2.12 Å (4 O)", "Bader_charge_e": -0.43, "spin": 0.41}], "from_the_chosen_site_Å": 2.16, "film's_change": {"furthest_move": "Ga by 0.46 Å", "bonds_broken": "1 Ga–O", "bonds_made": "1 In–O and 1 Zn–O"}, "its_own_atoms'_wavenumbers_cm⁻¹": [1164, 484, 377, 261, 207, 148], "highest_filled_Kohn–Sham_level,_where_it's_over_the_valence_edge_and_lies_at_the_defect,_from_the_conduction_edge_eV": {"r²SCAN": -0.42, "HSE06": -1.67, "DD-PBE0": -2.47, "HISS": -2.69}, "formation_energy_eV": {"r²SCAN": 0.62, "HSE06": 0.9, "DD-PBE0": 0.54, "HISS": 0.38}, "of_which_the_images'_correction_in_r²SCAN_eV": 0.09, "to_add_for_a_free_energy_eV": {"against": "0.2 bar of O₂", "100 °C": 0.72}}, {"charge": "−2", "starting_structures": "40", "it_is": "a peroxide ion", "bonds": ["O–O at 1.483 Å"], "its_anions": [{"atom": "O", "its_metals_(and_how_many_O_each_has)": "Zn at 1.96 Å (4 O), Zn at 2.13 Å (5 O), Zn at 2.19 Å (4 O)", "Bader_charge_e": -0.72}, {"atom": "O", "its_metals_(and_how_many_O_each_has)": "Zn at 2.04 Å (4 O), Zn at 2.23 Å (4 O), In at 2.34 Å (5 O)", "Bader_charge_e": -0.7}], "from_the_chosen_site_Å": 2.37, "film's_change": {"furthest_move": "O by 1.48 Å", "move_over_0.5_Å": "2 O, 1 In and 1 Zn", "bonds_broken": "1 In–O and 1 Zn–O", "bonds_made": "1 In–O and 2 Zn–O"}, "its_own_atoms'_wavenumbers_cm⁻¹": [855, 488, 424, 361, 312, 287], "highest_filled_Kohn–Sham_level,_where_it's_over_the_valence_edge_and_lies_at_the_defect,_from_the_conduction_edge_eV": {"r²SCAN": -0.35, "HSE06, relaxed": -1.5}, "formation_energy_eV": {"r²SCAN": 0.13, "HSE06": 0.18, "DD-PBE0": -0.53, "HISS": -0.95, "HSE06, relaxed": 0.09}, "of_which_the_images'_correction_in_r²SCAN_eV": 0.32, "to_add_for_a_free_energy_eV": {"against": "0.2 bar of O₂", "100 °C": 0.78}}], "between_the_charges'_forms_in_r²SCAN_Å": {"0 and −1": 0.3, "0 and −2": 0.9, "−1 and −2": 1.2}, "levels_from_the_conduction_edge_eV": {"(0/−2)": {"r²SCAN": -0.39, "HSE06": -0.69, "DD-PBE0": -1.05, "HISS": -1.26, "HSE06, relaxed": -0.71}, "(0/−1)": {"r²SCAN": -0.3, "HSE06": -0.66, "DD-PBE0": -1.02, "HISS": -1.19}, "(−1/−2)": {"r²SCAN": -0.49, "HSE06": -0.73, "DD-PBE0": -1.07, "HISS": -1.33}}, "correlation_energy_U,_the_second_electron's_level_less_the_first's_eV": {"r²SCAN": -0.19, "HSE06": -0.06, "DD-PBE0": -0.06, "HISS": -0.14}, "stablest_of_these_charges_at_the_conduction_edge,_before_any_hop": {"r²SCAN": "−2", "HSE06": "−2", "DD-PBE0": "−2", "HISS": "−2", "HSE06, relaxed": "−2"}, "those_methods_agree_on_it": true, "notes": ["At charge −1, relaxing in HSE06 led to another structure, with a move of 0.5 Å, so that has no value."], "note_on_the_runs": "A run of rough relaxations has up to four, with the time of all and the steps of the longest.", "run_times": ["rough r²SCAN relaxations of a search, in our DFT code, 7 runs (164 atoms): 503 to 1,655 s each on 8 vCPUs (AMD EPYC, AMD EPYC 9755, Intel Xeon).", "rough r²SCAN relaxations of a search, in our DFT code, 28 runs (162 to 164 atoms): 90 to 1,437 s each on 4 vCPUs (AMD EPYC, Intel Xeon).", "relaxations with a learned potential, and not DFT, 2 runs (164 atoms): 6 s each on one shared H100.", "r²SCAN relaxation and single point, in our DFT code (164 atoms): 609 s on 16 vCPUs (Intel Xeon).", "single points in HSE06, DD-PBE0, HISS, with the search for lower states, in our DFT code, 3 runs (164 atoms): 38 to 264 s each on one H100.", "HSE06 relaxation and single point, in our DFT code, 3 runs (164 atoms): 22 to 142 s each on one H100.", "r²SCAN force constants by finite differences, in our DFT code, 4 runs (162 to 164 atoms): 202 to 884 s each on 8 vCPUs (AMD EPYC, Intel Xeon).", "r²SCAN relaxation and single point, in our DFT code, 3 runs (162 to 164 atoms): 265 to 312 s each on 8 vCPUs (AMD EPYC, Intel Xeon).", "the molecule O₂ in each method, in our DFT code (2 atoms): 46 s on one H200.", "rough r²SCAN relaxations of a search, in our DFT code (162 atoms): 9 s on one H200.", "r²SCAN relaxation and single point, in our DFT code (162 atoms): 15 s on one H200.", "single points in HSE06, DD-PBE0, HISS, with the search for lower states, in our DFT code (162 atoms): 49 s on one H200.", "HSE06 relaxation and single point, in our DFT code (162 atoms): 23 s on one H200.", "single points in r²SCAN, HSE06, DD-PBE0, HISS, with the search for lower states, in our DFT code (162 atoms): 124 s on one H200.", "single points in HSE06, with the search for lower states, in our DFT code (162 atoms): 36 s on one H200."]}